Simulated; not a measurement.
{"formula": "BaCuIn2Sn", "space_group": "I4mm", "property": "relaxed structure and formation energy", "method": {"name": "r²SCAN", "program": "dft", "known_error": "On alloys and other crystals with few anions or none in our tests, it missed measured formation enthalpies by 0.05 eV per atom and volumes by 1.5% on average. Its competing phases and elements may have used one too. Put on one zero, their energies agreed within 0.13 meV per atom in nine of ten, but about one magnetic run in fifty ended in another state."}, "notes": ["A learned potential took the relaxation's first steps, and DFT finished it. No distortion of lower symmetry was looked for, except any that an order of spins or orbitals brings, so the crystal may be unstable against one.", "The values with spin–orbit coupling rest on a further run, with no atom moved. All the others leave it out.", "The hull is built from a list of measured and predicted phases of these elements, in the same method. Most of those were relaxed by a learned potential and then loosely by DFT, which in a few left the potential's cell as it was.", "In our tests the cohesive energies of 22 transition metals missed by 0.4 eV per atom on average, and a compound carries its elements' errors in proportion.", "The states at the Fermi level are averaged over about 0.1 eV.", "The formation energy is relative to bcc Ba, fcc Cu, tetragonal In and grey Sn.", "Our list of phases has no other structure of this formula, so none was compared.", "r²SCAN puts grey tin, the reference for Sn, about 0.1 eV per atom too far below white tin, the metal (against the real difference in Mehl et al., arXiv:2010.07168). So a metal's formation energy can be about 0.1 eV too high for each Sn atom, as our fit to measured intermetallics also finds, with a wide scatter. That changes its energy above the hull only where elemental Sn is a competing phase."], "structure": {"cell": {"a": 4.736, "c": 11.811}, "sites": [["Ba", "2a", 0, 0, 0], ["Cu", "2a", 0, 0, 0.3738], ["In", "4b", 0, 0.5, 0.2627], ["Sn", "2a", 0, 0, 0.5976]], "relaxed_in": "r²SCAN", "before_relaxation": {"source": "a guess, made by putting other elements into another crystal's structure, and relaxing or resizing it with learned potentials", "space_group": "I4mm", "cell": {"a": 4.777, "c": 11.537}, "sites": [["Ba", "2a", 0, 0, 0], ["Cu", "2a", 0, 0, 0.3732], ["In", "4b", 0, 0.5, 0.2635], ["Sn", "2a", 0, 0, 0.5998]]}}, "values": {"formation_energy_eV_per_atom": -0.456, "energy_above_hull_meV_per_atom": 9, "cohesive_energy_eV_per_atom": 3.25, "band_gap_eV": 0.0, "states_at_fermi_level_per_eV_per_atom": 0.35, "unenhanced_sommerfeld_coefficient_mJ_per_K2_per_mol_of_atoms": 0.82, "density_g_per_cm3": 6.88, "volume_Å3_per_atom": 26.5, "magnetic_order": "none", "formation_energy_with_spin_orbit_eV_per_atom": -0.459, "band_gap_with_spin_orbit_eV": 0.0, "states_at_fermi_level_with_spin_orbit_per_eV_per_atom": 0.35, "dimensions_of_bonding": 3, "is_polar": true, "nearest_neighbours_Å": {"Cu–Sn": 2.64, "Cu–In": 2.71, "Ba–Sn": 3.54}, "neighbours": {"Ba": "4 Sn at 3.54 Å, 4 Cu at 3.67 Å and 8 In (4 at 3.67 and 4 at 3.90 Å)", "Cu": "1 Sn at 2.64 Å, 4 In at 2.71 Å and 4 Ba at 3.67 Å", "In": "2 Cu at 2.71 Å (122° apart), 2 Sn at 3.07 Å, 4 In at 3.35 Å and 4 Ba (2 at 3.67 and 2 at 3.90 Å) [distorted cuboctahedron]", "Sn": "1 Cu at 2.64 Å, 4 In at 3.07 Å and 4 Ba at 3.54 Å"}, "lowest_mixture_of_other_formulas": [{"formula": "BaIn4", "space_group": "I4/mmm", "share_of_atoms": 0.5, "formation_energy_eV_per_atom": -0.513, "structure_is_from": "the Materials Project"}, {"formula": "BaSn2", "space_group": "P-3m1", "share_of_atoms": 0.3, "formation_energy_eV_per_atom": -0.696, "structure_is_from": "the Materials Project"}, {"formula": "Cu", "share_of_atoms": 0.2}], "energy_above_that_mixture_meV_per_atom": 9}, "notes_on_the_results": {"notes": ["The relaxed crystal is itself among the listed phases, one built by analogy with a form of BaAgIn₂Sn.", "No moments survive from a start with parallel spins."]}, "run_times": {"relaxation_and_ground_state": ["The learned potential PET-MAD, first guess at the structure, which DFT may not use (5 atoms): 13 s on 4 vCPUs (AMD EPYC).", "r²SCAN single point, 4 runs (5 atoms): from 8 s (243 k-points, light settings) to 14 s (864 k-points) on 4 vCPUs (AMD EPYC), summing to 45 s.", "r²SCAN relaxation (5 atoms, 288 k-points, 5 steps): 19 s on 4 vCPUs (AMD EPYC).", "r²SCAN relaxation (5 atoms, 864 k-points, 6 steps): 16 s on 16 vCPUs (AMD EPYC).", "r²SCAN single point with band energies (5 atoms, 400 k-points, bands at 153 k-points): 27 s on 4 vCPUs (AMD EPYC).", "r²SCAN single point with density of states (5 atoms, 147 k-points, 1,176-point k-mesh for the density of states): 19 s on 4 vCPUs (AMD EPYC).", "r²SCAN+SOC single point with density of states (5 atoms, 147 k-points, 1,176-point k-mesh for the density of states): 20 s on 16 vCPUs (AMD EPYC).", "Together these used 18 vCPU-minutes."]}}